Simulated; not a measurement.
{"formula": "MnS2", "space_group": "P2_1/c", "property": "effective masses", "method": {"name": "r²SCAN without spin–orbit coupling or phonons, as the bare bands' conductivity masses, averaged over each edge's carriers at 300 K", "program": "The DFT code and BoltzTraP2 26.3.1"}, "notes": ["A carrier's mass is the harmonic mean over directions.", "The distance to the next band is the least at one k-point, among the states within 0.1 eV of the edge.", "Coordinates of k are in the reciprocal axes of the conventional cell."], "caution": "Some of these results are doubtful; see the notes after them.", "structure": {"cell": {"a": 5.602, "b": 5.53, "c": 5.636, "beta": 111.47}, "sites": [["Mn", "4e", 0.2245, 0.0019, 0.2132], ["S", "4e", 0.1539, 0.133, 0.8286], ["S", "4e", 0.3487, 0.6253, 0.1329]], "relaxed_in": "r²SCAN", "starting_structure": "a calculated one from the Open Quantum Materials Database"}, "values": {"electron_mass_mₑ": 3.4, "electron_masses_by_direction_mₑ": {"at 7° from the normal to the bc plane": 2.3, "at 7° from c": 3.9, "along b": 5.3}, "electron_density_of_states_mass_mₑ": 5.2, "effective_density_of_conduction_states_at_300_K_per_cm3": 3e+20, "conduction_bottom_at": "Γ", "distance_to_the_next_conduction_band_eV": 0.0, "hole_mass_mₑ": 3.7, "hole_masses_by_direction_mₑ": {"along b": 2.4, "at 12° from a": 3.5, "at 12° from the normal to the ab plane": 8.1}, "hole_density_of_states_mass_mₑ": 12, "effective_density_of_valence_states_at_300_K_per_cm3": 1.1e+21, "valence_top_at": "zone-boundary point k = (0, 0.5, 0)", "distance_to_the_next_valence_band_eV": 0.0}, "ground_state": {"method": "r²SCAN", "program": "dft", "energy_above_hull_meV_per_atom": 237, "magnetic_order": "none"}, "notes_on_the_results": {"notes": ["Two bands meet at the valence top, to within 5 meV.", "HSE06 puts the valence top at Γ, so the holes' masses may differ from these.", "The gap of these bands, 0.86 eV, is well under HSE06's with spin–orbit coupling, 1.66, but HSE06 can overstate the gaps of such compounds, so either may be the nearer.", "The remaining notes are on the crystal's structure and ground state.", "The crystal lies 237 meV per atom above another structure of this formula, one built by analogy with a form of VS₂, in space group P-3m1.", "Another structure of this formula, one from the Materials Project in space group Pa-3, lies 173 meV per atom below the crystal.", "At its size, the gap in r²SCAN is typically 20 to 40% too narrow, by our tests, and can be under half the real one."], "on_the_method": {"known_error": "We have no test on bands as narrow as its electrons' and holes', whose masses depend strongly on the functional, and whose real carriers often hop as small polarons."}}, "run_times": {"this_property": ["r²SCAN single point with band energies, 5 runs (12 atoms, 150 k-points): from 5 s (bands at 102 k-points) to 22 s (bands at 320 k-points) on 16 vCPUs, summing to 54 s.", "r²SCAN single point with band energies (12 atoms, 150 k-points, bands at 1 k-point): 15 s on 4 vCPUs (Intel Xeon).", "BoltzTraP2, band interpolation and Boltzmann transport (12 atoms, 8 bands, 612 irreducible k-points): 9 s on 4 vCPUs (AMD EPYC).", "Together these used 16 vCPU-minutes."]}}